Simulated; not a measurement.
{"formula": "Ba2GaSbS5", "space_group": "Pnma", "property": "surface energy and band edges", "of": {"face": "(0 1 1)", "termination": "BaS, with SbS2 at 0.58 Å beneath it as cut"}, "method": {"name": "r²SCAN+rVV10 on a slab, with HSE06 for the band edges that are marked so", "program": "dft", "known_error": "In our tests on ten faces, ionisation energies were on average 0.4 eV off in HSE06 and 0.8 in r²SCAN, and up to 1.1 and 1.7 too low (MgO), and seven faces' affinities 0.3 and 0.4 eV off on average, and up to 0.9 and 1.2; the surface energy is untested."}, "notes": ["The slab is bare and stoichiometric. A learned potential (PET-OMat) chose its cut and starting positions, from which r²SCAN+rVV10 relaxed it, with its middle held. A reconstruction may have been missed.", "The values leave out spin–orbit coupling.", "The remaining notes are on the crystal's structure and ground state.", "The gap in r²SCAN+rVV10 is typically 20 to 30% too narrow, by our tests."], "structure": {"cell": {"a": 12.157, "b": 8.868, "c": 8.952}, "sites": [["Ba", "8d", 0.177, 0.0069, 0.1202], ["Ga", "4c", 0.4055, 0.25, 0.3286], ["Sb", "4c", 0.4772, 0.25, 0.9734], ["S", "4c", 0.008, 0.25, 0.967], ["S", "4c", 0.2254, 0.25, 0.3826], ["S", "4c", 0.2888, 0.25, 0.8808], ["S", "8d", 0.0543, 0.5509, 0.6727]], "relaxed_in": "r²SCAN+rVV10", "starting_structure": "a calculated one from the Materials Project", "slab": {"atoms": 108, "thickness_A": 18.9, "surface_cell": {"a": 12.16, "b": 12.6, "gamma": 90.0}}}, "values": {"surface_energy_J_per_m2": 0.38, "ionisation_energy_eV": 4.89, "electron_affinity_eV": 2.34, "ionisation_energy_hse06_eV": 5.14, "electron_affinity_hse06_eV": 2.08, "gap_at_face_eV": 2.54, "tensile_surface_stress_averaged_over_directions_N_per_m": 0.2, "outer_atoms_move_out_from_slab_middle_A": {"S": -0.05, "Ba": -0.19}}, "ground_state": {"method": "r²SCAN+rVV10", "program": "dft", "energy_above_hull_meV_per_atom": 0, "magnetic_order": "none"}, "notes_on_the_results": {"notes": ["The cut breaks 7.8 Ba–S (3.29 to 3.34 Å) bonds per nm², besides 2.6 Sb–S (3.12 Å) contacts, for the two new faces together."]}, "run_times": {"this_property": ["The learned potential PET-OMat, first guess at the structure, which DFT may not use (36 atoms): 24 s on 4 vCPUs (AMD EPYC).", "The learned potential PET-OMat, screening and relaxations of candidate slabs, 3 runs (at most 128 atoms): from 60 s (1 face) to 6.1 min (12 faces) on 16 vCPUs (AMD EPYC), summing to 8.2 min.", "r²SCAN+rVV10 relaxation in a fixed cell (72 atoms, 4 k-points, cell with vacuum, 6 steps): 2.1 min on 16 vCPUs (Intel Xeon).", "r²SCAN+rVV10 single point, 4 runs: from 26 s (36 atoms, 18 k-points) to 3.8 min (72 atoms, 4 k-points, cell with vacuum) on 4 vCPUs (Intel Xeon), summing to 5.7 min.", "r²SCAN+rVV10 relaxation in a fixed cell, 5 runs (4 k-points, cell with vacuum): from 24 s (36 atoms, 5 steps) to 70 s (108 atoms, 5 steps) on 16 vCPUs (AMD EPYC), summing to 4.5 min.", "r²SCAN+rVV10 single point, 8 runs (cell with vacuum): from 11 s (72 atoms, 2 k-points) to 72 s (108 atoms, 4 k-points) on 16 vCPUs (AMD EPYC), summing to 4.1 min.", "r²SCAN+rVV10 single point with band energies, 4 runs: from 10 s (36 atoms, 18 k-points, bands at 1 k-point) to 3.1 min (108 atoms, 4 k-points, bands at 12 k-points, cell with vacuum) on 16 vCPUs (AMD EPYC), summing to 6.8 min.", "r²SCAN+rVV10 single point with band energies (36 atoms, 8 k-points, bands at 1 k-point): 21 s on 4 vCPUs (AMD EPYC).", "HSE06 single point with band energies (36 atoms, 8 k-points, bands at 4 k-points): 32 s on 32 vCPUs (AMD EPYC).", "HSE06 single point, 3 runs (cell with vacuum): from 57 s (72 atoms, 1 k-point) to 95 s (72 atoms, 2 k-points) on 16 vCPUs (AMD EPYC), summing to 3.5 min.", "Together these used 8.5 vCPU-hours.", "These runs were for 3 cuts of its faces together."]}}